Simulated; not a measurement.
{"formula": "Li5VCl8", "space_group": "Cmmm", "property": "refractive index and optical absorption", "method": {"name": "r²SCAN+U by independent particles, moved to HSE06's gap, without excitons, local fields, phonons or spin–orbit coupling", "program": "dft", "known_error": "We have no test on magnets, and in our tests on 54 other crystals with direct gaps over 1.2 eV, it missed the refractive index measured below the gap by 3% on average."}, "notes": ["In a magnet one shift for all transitions is crude, and those within an ion's own shell, which colour many such crystals, are missing.", "The onsets share the error of HSE06's gap. In our tests on 44 magnetic insulators of 3d metals, HSE06 missed the measured gap, mostly an edge of absorption, by 0.7 eV on average, and was usually too wide.", "The remaining notes are on the crystal's structure and ground state.", "In our tests on five chlorides and bromides, the gap in r²SCAN with a U was up to 1.5 eV too narrow.", "r²SCAN+U can choose the wrong magnetic order, or give one to a crystal that really has none."], "caution": "The crystal's structure or ground state is in some doubt; see the notes after the results.", "values": {"refractive_index_at_long_wavelengths": 1.75, "electronic_permittivity": 3.06, "refractive_index_at_589_nm": 1.78, "refractive_index_at_589_nm_by_polarisation": {"along a": 1.79, "along b": 1.74, "along c": 1.81}, "birefringence_at_long_wavelengths": 0.058, "birefringence_at_589_nm": 0.072, "abbe_number": 32, "onset_of_direct_absorption_at_1_per_μm_eV": 3.9, "onset_above_band_gap_eV": 0.82, "onset_of_direct_absorption_at_10_per_μm_eV": 4.04, "direct_absorption_at_589_nm_per_μm": 0, "efficiency_of_an_ideal_solar_cell_0.5_μm_thick_by_direct_absorption_percent": 0.1}, "structure": {"cell": {"a": 7.199, "b": 10.332, "c": 7.21}, "sites": [["Li", "2a", 0, 0, 0], ["Li", "8m", 0.25, 0.25, 0.2363], ["V", "2d", 0, 0, 0.5], ["Cl", "4i", 0, 0.2438, 0], ["Cl", "4j", 0, 0.2357, 0.5], ["Cl", "8o", 0.2335, 0, 0.2668]], "relaxed_in": "r²SCAN+U (U = 1 eV on V)", "starting_structure": "a calculated one, made by putting other elements into a structure from the Materials Project or the Crystallography Open Database and relaxing it with the learned potential PET-OMat"}, "ground_state": {"method": "r²SCAN+U", "program": "dft", "energy_above_hull_meV_per_atom": 0, "magnetic_order": "antiferromagnetic", "kind_of_order_is_decided_in_this_method": false}, "notes_on_the_results": {"notes": ["Every transition is moved up by 1.38 eV, which makes the least direct gap 3.08 eV, as in HSE06. That is also its band gap.", "The transition across r²SCAN+U's least direct gap is forbidden or nearly so: its Kane energy 2|p|²/m is under 0.01 eV. No transition at that point up to 3.0 eV higher has a mean Kane energy of 1 eV.", "Direct absorption that is under 1 per μm, but can still matter in a thick piece, begins at the least direct gap of 3.08 eV.", "Some polarisation reaches 1 per μm at 3.89 eV, and at 4.52 eV all of them do, a spread of 0.63 eV. By axis, it is first reached at 3.89 eV along a, 4.52 eV along b and 3.90 eV along c.", "Up to 10 eV, the mean ε₂, smoothed by 0.1 eV, has peaks of 0.71 at 4.1 eV, 1.0 at 5.3 eV and 2.1 at 7.6 eV.", "Sunlight (AM1.5G) offers 1.4 mA/cm² above the band gap of 3.08 eV, of which a film 500 nm thick on a mirror, with no reflection at its front, absorbs 0.1. With only the radiative loss of a perfect absorber with that gap, a film's efficiency would be 0.1%.", "The remaining notes are on the crystal's structure and ground state.", "The magnetic order is undecided, since the lowest states are too close to rank with confidence.", "The gap depends on the order: in r²SCAN+U and on the same k-points, another state, with a net moment of 2.0 μB per formula unit, has a gap that is 0.14 eV narrower."]}, "run_times": {"this_property": ["HSE06 single point with band energies (28 atoms, 16 k-points, bands at 4 k-points, spin-polarised): 49 s on 16 vCPUs (Intel Xeon).", "r²SCAN+U single point with independent-particle optics (28 atoms, 72 k-points, 36-point k-mesh for the optics, 198 bands, k·p interpolation between the k-points, spin-polarised): 70 s on 16 vCPUs (Intel Xeon).", "r²SCAN+U single point with independent-particle optics (28 atoms, 72 k-points, 1 k-point for the optics, 54 empty bands, spin-polarised): 17 s on 16 vCPUs (Intel Xeon).", "Together these used 36 vCPU-minutes."]}}